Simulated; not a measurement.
{"formula": "Sr4CaO5", "space_group": "I4/m", "property": "quasiparticle band gap", "method": {"name": "G₀W₀ from r²SCAN, without phonons or spin–orbit coupling, but for the values that name the coupling", "program": "dft", "known_error": "In our tests on 25 oxides such as SnO₂, CaO and LaAlO₃, G₀W₀ from r²SCAN missed 12 measured band gaps by 0.4 eV on average, either way, and lay 0.3 above 13 edges of absorption."}, "notes": ["For the gap with spin–orbit coupling, each band edge is moved as the coupling moves it in r²SCAN.", "Excitons absorb light below this gap: by some tens of meV in a covalent semiconductor, by up to several tenths of an eV in an oxide, and by 1 to 4 eV where molecular ions or separate groups, such as NO₂⁻ or VO₄³⁻, hold them.", "The DFT code gives the quasiparticle levels, and our own scripts extrapolate them in plane waves and k-points and interpolate them onto a denser mesh of k-points.", "Coordinates of k are in the reciprocal axes of the conventional cell."], "values": {"band_gap_eV": 5.75, "gap_type": "indirect", "valence_top_at": "Γ", "conduction_bottom_at": "zone-boundary point k = (0.5, 0.5, 0)", "least_direct_gap_eV": 5.86, "least_direct_gap_at": "zone-boundary point k = (0.5, 0.5, 0)", "numerical_error_eV": 0.1, "quasiparticle_weight_at_valence_top": 0.76, "quasiparticle_weight_at_conduction_bottom": 0.85, "gap_between_the_same_states_in_r²SCAN_eV": 3.87, "gap_between_the_same_states_with_bare_exchange_eV": 13.4, "band_gap_with_spin_orbit_eV": 5.73, "least_direct_gap_with_spin_orbit_eV": 5.83}, "structure": {"cell": {"a": 8.044, "c": 5.101}, "sites": [["Sr", "8h", 0.2021, 0.3995, 0], ["Ca", "2a", 0, 0, 0], ["O", "2b", 0, 0, 0.5], ["O", "8h", 0.0952, 0.7102, 0]], "relaxed_in": "r²SCAN", "starting_structure": "a calculated one from the Alexandria database"}, "ground_state": {"method": "r²SCAN", "program": "dft", "energy_above_hull_meV_per_atom": 20, "band_gap_eV": 3.87, "magnetic_order": "none"}, "notes_on_the_results": {"notes": ["On 45 k-points, with the screening and the empty bands cut off at 100 eV, G₀W₀'s gap is an unconverged 5.17 eV. Extrapolating the mesh, from 24 and 45 points, changes that by −0.02 eV. Extrapolating the basis, by runs with harder PAW files and cutoffs of up to 260 eV on a coarser mesh, and by a remainder that is fitted to higher cutoffs in small cells, changes it by +0.59 eV. The numerical error is about ±0.10 eV, mostly from the basis.", "Spin–orbit coupling changes r²SCAN's gap by under 0.02 eV."]}, "run_times": {"this_property": ["G₀W₀@r²SCAN quasiparticle energies with their ground state, 6 runs (10 atoms): from 7 s (3 k-points, 415 bands, 100 eV screening cutoff) to 37 s (45 k-points, 415 bands, 100 eV screening cutoff) on 4 vCPUs (AMD EPYC), summing to 2.2 min.", "r²SCAN single point with band energies (10 atoms, 48 k-points, bands at 10 k-points): 6 s on 4 vCPUs (AMD EPYC).", "r²SCAN+SOC single point with band energies (10 atoms, 48 k-points, with a search for the band edges over many further k-points): 9 s on 16 vCPUs (AMD EPYC).", "Together these used 12 vCPU-minutes."]}}